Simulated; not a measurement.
{"formula": "Li2NiSn3O8", "space_group": "R-3m", "property": "refractive index and optical absorption", "method": {"name": "r²SCAN+U by independent particles, moved to HSE06's gap, without excitons, local fields, phonons or spin–orbit coupling", "program": "dft", "known_error": "We have no test on magnets, and in our tests on 54 other crystals with direct gaps over 1.2 eV, it missed the refractive index measured below the gap by 3% on average."}, "notes": ["In a magnet one shift for all transitions is crude, and those within an ion's own shell, which colour many such crystals, are missing.", "The onsets share the error of HSE06's gap. In our tests on 44 magnetic insulators of 3d metals, HSE06 missed the measured gap, mostly an edge of absorption, by 0.7 eV on average, and was usually too wide.", "The remaining notes are on the crystal's structure and ground state.", "In our tests on oxides of divalent Mn or Ni, the gap in r²SCAN with a U was mostly too narrow, by up to 1.8 eV.", "r²SCAN+U can choose the wrong magnetic order, or give one to a crystal that really has none."], "values": {"refractive_index_at_long_wavelengths": 1.85, "electronic_permittivity": 3.43, "refractive_index_at_589_nm": 1.89, "refractive_index_at_589_nm_by_polarisation": {"across c": 1.89, "along c": 1.87}, "birefringence_at_long_wavelengths": 0.02, "birefringence_at_589_nm": 0.018, "abbe_number": 38, "onset_of_direct_absorption_at_1_per_μm_eV": 4.76, "onset_above_band_gap_eV": 1.21, "onset_of_direct_absorption_at_10_per_μm_eV": 5.23, "direct_absorption_at_589_nm_per_μm": 0, "efficiency_of_an_ideal_solar_cell_0.5_μm_thick_by_direct_absorption_percent": 0.0}, "structure": {"cell": {"a": 6.242, "c": 14.725}, "sites": [["Li", "6c", 0, 0, 0.3807], ["Ni", "3a", 0, 0, 0], ["Sn", "9d", 0.5, 0, 0.5], ["O", "6c", 0, 0, 0.2428], ["O", "18h", 0.1512, 0.8488, 0.0895]], "relaxed_in": "r²SCAN+U (U = 2.4 eV on Ni)", "starting_structure": "a calculated one, made by putting other elements into a structure from the Materials Project or the Crystallography Open Database and relaxing it with the learned potential PET-OMat"}, "ground_state": {"method": "r²SCAN+U", "program": "dft", "energy_above_hull_meV_per_atom": 9, "magnetic_order": "antiferromagnetic"}, "notes_on_the_results": {"notes": ["Every transition is moved up by 1.01 eV, which makes the least direct gap 3.55 eV, as in HSE06. That is also its band gap, to within 0.02 eV.", "The transition across r²SCAN+U's least direct gap is forbidden or nearly so: its Kane energy 2|p|²/m is under 0.01 eV. The first transition at that point whose mean Kane energy is 1 eV or more lies 1.24 eV higher.", "Direct absorption that is under 1 per μm, but can still matter in a thick piece, begins at the least direct gap of 3.55 eV.", "The polarisations' onsets lie close together: their spread, from where one reaches 1 per μm to where all do, is 0.04 eV.", "Up to 11 eV, the mean ε₂, smoothed by 0.1 eV, has peaks of 1.6 at 5.6 eV, 3.0 at 6.8 eV and 3.9 at 9.9 eV."]}, "run_times": {"this_property": ["HSE06 single point with band energies (28 atoms, 25 k-points, bands at 4 k-points, spin-polarised): 58 s on 16 vCPUs (Intel Xeon).", "r²SCAN+U single point with independent-particle optics (28 atoms, 108 k-points, 200 bands, k·p interpolation between the k-points, spin-polarised): 1.8 min on 16 vCPUs (Intel Xeon).", "r²SCAN+U single point with independent-particle optics (28 atoms, 108 k-points, 1 k-point for the optics, 52 empty bands, spin-polarised): 14 s on 16 vCPUs (AMD EPYC).", "Together these used 48 vCPU-minutes."]}}